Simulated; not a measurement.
{"formula": "InGaAsP", "space_group": "R3m", "property": "surface energy and band edges", "of": {"face": "(1 0 -1 1)", "terminations": ["As, with Ga at 0.42 Å beneath it as cut", "In, with P at 0.44 Å beneath it as cut"]}, "method": {"name": "r²SCAN+rVV10 on a slab, with HSE06 for the band edges that are marked so", "program": "dft", "known_error": "We haven't tested such a face's values against measurement."}, "notes": ["The surface stress is rough: in our test on one face of a metal, it went from 0.8 to 1.9 N/m with the mesh and the thickness.", "The cut breaks 7.2 In–As (2.56 Å) and 3.6 Ga–P (2.45 Å) bonds per nm², for the two new faces together.", "The slab's two sides differ, so its energy and stress are their means, and any pair of numbers is in the order of the terminations.", "The slab is bare and stoichiometric. A learned potential (PET-OMat) chose its cut and starting positions, from which r²SCAN+rVV10 relaxed it, with its middle held. A reconstruction may have been missed."], "caution": "Some of these results are doubtful; see the notes after them.", "values": {"mean_surface_energy_J_per_m2": 0.89, "ionisation_energy_eV": null, "electron_affinity_eV": null, "mean_tensile_surface_stress_averaged_over_directions_N_per_m": 1.0, "outer_atoms_move_out_from_slab_middle_A": [{"As": 0.34}, {"In": -0.2}]}, "structure": {"cell": {"a": 4.065, "c": 20.116}, "sites": [["In", "3a", 0, 0, 0], ["Ga", "3a", 0, 0, 0.4948], ["As", "3a", 0, 0, 0.6158], ["P", "3a", 0, 0, 0.1266]], "relaxed_in": "r²SCAN+rVV10", "starting_structure": "a calculated one from the Alexandria database", "slab": {"atoms": 56, "thickness_A": 24.3, "surface_cell": {"a": 7.1, "b": 8.13, "gamma": 73.4}}}, "ground_state": {"method": "r²SCAN+rVV10", "program": "dft", "energy_above_hull_meV_per_atom": 88, "magnetic_order": "none"}, "notes_on_the_results": {"notes": ["Once relaxed, the slab seems to have an electric field inside, which tilts its levels from one face to the other. So its levels are unreliable, and aren't given as values.", "Relaxing forms new As–As bonds of 2.49 Å, and doubles the face's cell.", "The slab has no gap, because its faces have states of their own or charge passes between them. Moments or a larger reconstruction could open a gap and lower the energy.", "The remaining notes are on the crystal's structure and ground state.", "In r²SCAN+rVV10, a gap as narrow as this crystal's is often half the real one, or less."]}, "run_times": {"this_property": ["The learned potential PET-OMat, first guess at the structure, which DFT may not use (4 atoms): 7 s on 4 vCPUs (AMD EPYC).", "The learned potential PET-OMat, screening and relaxations of candidate slabs, 3 runs (at most 128 atoms): from 46 s (1 face) to 2.5 min (12 faces) on 16 vCPUs, summing to 4.1 min.", "r²SCAN+rVV10 relaxation in a fixed cell (28 atoms, 16 k-points, cell with vacuum, 6 steps): 2.7 min on 4 vCPUs (Intel Xeon 6975P-C).", "r²SCAN+rVV10 single point, 3 runs: from 19 s (4 atoms, 357 k-points) to 53 s (28 atoms, 16 k-points, cell with vacuum) on 4 vCPUs, summing to 2.0 min.", "r²SCAN+rVV10 relaxation in a fixed cell, 6 runs (cell with vacuum): from 36 s (28 atoms, 12 k-points, 4 steps) to 2.9 min (56 atoms, 30 k-points, 5 steps) on 16 vCPUs (AMD EPYC), summing to 7.3 min.", "r²SCAN+rVV10 single point, 13 runs: from 13 s (28 atoms, 9 k-points, cell with vacuum) to 2.8 min (56 atoms, 56 k-points, cell with vacuum) on 16 vCPUs (AMD EPYC), summing to 14 min.", "r²SCAN+rVV10 single point, 2 runs: 24 s (8 atoms, 160 k-points) and 48 s (28 atoms, 8 k-points, cell with vacuum) on 4 vCPUs (AMD EPYC).", "r²SCAN+rVV10 single point with band energies, 2 runs (40 atoms, cell with vacuum): 59 s (16 k-points, bands at 20 k-points) and 62 s (21 k-points, bands at 21 k-points) on 16 vCPUs (AMD EPYC).", "r²SCAN+rVV10 single point with band energies (4 atoms, 196 k-points, bands at 1 k-point): 7 s on 4 vCPUs (AMD EPYC).", "HSE06 single point with band energies (4 atoms, 196 k-points, bands at 2 k-points): 16 s on 16 vCPUs (AMD EPYC).", "HSE06 single point, 3 runs (cell with vacuum): from 63 s (28 atoms, 9 k-points) to 3.1 min (40 atoms, 9 k-points) on 16 vCPUs (AMD EPYC), summing to 5.6 min.", "Together these used 9.3 vCPU-hours.", "These runs were for 3 cuts of its faces together."]}}